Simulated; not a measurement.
{"formula": "CaV2O2F8", "space_group": "C2/m", "property": "band gap under pressure", "method": {"name": "r²SCAN+rVV10, from cells of slightly less and more volume with the shape and atoms relaxed, at 0 K", "program": "dft", "known_error": "In our tests of r²SCAN on nine mostly stiff crystals without moments, the gap's dE/d ln V was on average 1.0 eV from the measured one and its dE/dP 7 meV per GPa, though a soft crystal's error per GPa can be many times that."}, "notes": ["Its molecules, chains or layers are only weakly bound to one another, so the modulus, and any slope per GPa, is rough.", "The remaining notes are on the crystal's structure and ground state.", "In our tests on thirteen oxides of pentavalent V, the gap in r²SCAN was from 13% narrower than the measured one to 30% wider, and more often wider."], "caution": "Some of these results are doubtful; see the notes after them.", "structure": {"cell": {"a": 7.203, "b": 7.286, "c": 7.346, "beta": 114.72}, "sites": [["Ca", "2a", 0, 0, 0], ["V", "4i", 0.3471, 0, 0.7496], ["O", "4i", 0.3286, 0, 0.5317], ["F", "4i", 0.0877, 0, 0.7233], ["F", "4i", 0.3722, 0, 0.0897], ["F", "8j", 0.1428, 0.2565, 0.1939]], "relaxed_in": "r²SCAN+rVV10", "starting_structure": "a guess, made by putting other elements into another crystal's structure, and relaxing or resizing it with learned potentials"}, "values": {"gap_slope_with_pressure_meV_per_GPa": -75.7, "gap_slope_with_log_volume_eV": 1.91, "least_direct_gap_slope_with_log_volume_eV": 1.41, "hydrostatic_bulk_modulus_GPa": 25.2}, "ground_state": {"method": "r²SCAN+rVV10", "program": "dft", "energy_above_hull_meV_per_atom": 0, "band_gap_eV": 3.63, "magnetic_order": "none"}, "notes_on_the_results": {"notes": ["With 2% less and more volume (steps of 0.02 in ln V), and the shape and atoms relaxed, the pressure changes by +0.58 and −0.43 GPa, which is a bulk modulus of 25.2 GPa. Each 1% of volume changes a by 0.08%, b by 0.05% and c by 0.85%, and the angles too.", "The r²SCAN+rVV10 gap changes by −37 meV when squeezed and by +40 meV when stretched, so dE/d ln V is 1.91 eV and dE/dP is −75.7 meV per GPa.", "The least direct gap changes by −30 meV when squeezed and by +26 meV when stretched, so its dE/d ln V is 1.41 eV and its dE/dP is −55.9 meV per GPa.", "A small strain leads to a lower energy, so the structure may be unstable, and these results are for it with its symmetry kept."]}, "run_times": {"this_property": ["r²SCAN+rVV10 relaxation in a fixed cell, 9 runs (13 atoms, 243 k-points): from 9 s (1 step) to 22 s (7 steps) on 16 vCPUs (AMD EPYC), summing to 2.5 min.", "r²SCAN+rVV10 single point with band energies, 3 runs (13 atoms, 75 k-points, bands at 43 k-points): 6 s each on 16 vCPUs (AMD EPYC), summing to 18 s.", "Together these used 45 vCPU-minutes."]}}